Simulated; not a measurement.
{"formula": "Nb5Pt4Au", "space_group": "P4/mmm", "property": "orbital make-up of the electronic states", "method": {"name": "r²SCAN, with Löwdin's projections of the states", "program": "our DFT code", "known_error": "In our tests on 61 crystals, our DFT code and VASP agreed within 0.05 eV on a centre and 1 point on a share nine times in ten, but another choice of orbitals often changes a share by 10 to 60% of itself, and typically moves a centre by 0.1 eV, or by 0.3 for an early metal's d and 0.7 for a metal's p."}, "notes": ["Our DFT code projects the states on free atoms' orbitals, made orthogonal by Löwdin's method, and our own script averages over energy, so counts and shares are approximate.", "A shell's centre is the mean energy of the middle 80% of its filled states, over all its element's atoms, and its marks are the means around their 10% and 90% points. Its count includes its share of the bonds, so a formally empty shell has one too.", "Energies are from the Fermi level, and states are counted down to −12 eV, or −17 for Nb 4d. A shell may have gaps between its marks, so its centre is a mean and needn't be a level. Weight in a distant band can pull a mark far out, and the centre too.", "Densities of states are of both spins, and are converged to about 5%, except beside narrow peaks and in dips. Those at the Fermi level are averaged over about 0.1 eV, so beside a steep edge they take in its tail.", "The rest of the states lies in shells that aren't named, such as most elements' outer s, or in no orbital, as between the atoms. Most metals' empty p shells aren't projected on, so their neighbours' counts and shares take in part of that weight.", "These states are calculated without spin–orbit coupling, which would split Au 5d and Pt 5d."], "structure": {"cell": {"a": 2.813, "c": 20.711}, "sites": [["Nb", "1a", 0, 0, 0], ["Nb", "2g", 0, 0, 0.1979], ["Nb", "2g", 0, 0, 0.3951], ["Pt", "2h", 0.5, 0.5, 0.0991], ["Pt", "2h", 0.5, 0.5, 0.297], ["Au", "1d", 0.5, 0.5, 0.5]], "relaxed_in": "r²SCAN", "starting_structure": "a calculated one from the Alexandria database"}, "values": {"filled_shells": {"Nb 4d": {"electrons_per_atom": 4.2, "centre_eV": -2.53, "lower_mark_eV": -5.9, "upper_mark_eV": -0.5}, "Pt 5d": {"electrons_per_atom": 8.8, "centre_eV": -4.21, "lower_mark_eV": -5.9, "upper_mark_eV": -2.0}, "Au 5d": {"electrons_per_atom": 9.5, "centre_eV": -5.4, "lower_mark_eV": -6.8, "upper_mark_eV": -3.4}}, "states_at_the_fermi_level_per_eV_per_atom": 0.58, "mean_states_per_eV_per_atom_in_ranges_from_the_fermi_level": {"−1.5 to 0 eV": 0.79, "−0.3 to 0 eV": 0.65, "0 to 0.3 eV": 0.57, "0 to 1.5 eV": 0.76}, "shares_at_the_fermi_level_percent": {"Nb 4d": 64, "Pt 5d": 22, "Au 5d": 3, "the rest": 11}, "states_at_the_fermi_level_per_eV_per_atom_of_its_element": {"Nb 4d": 0.74, "Pt 5d": 0.32, "Au 5d": 0.16}}, "ground_state": {"method": "r²SCAN", "program": "our DFT code", "energy_above_hull_meV_per_atom": 11, "magnetic_order": "none"}, "notes_on_the_results": {"notes": ["Within 1.5 eV of the Fermi level the density of states, per eV and atom and averaged over about 0.1 eV, is highest (1.09) at the lower end of that range. Within 1.5 eV of the Fermi level it is lowest (0.55) at +0.10 eV."]}, "run_times": {"this_property": ["Our DFT code, r²SCAN single point with density of states (10 atoms, 507 k-points, 2,116-point k-mesh for the density of states): 23 s on 16 vCPUs (AMD EPYC)."]}}